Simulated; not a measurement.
{"formula": "ZrPd2Pt5", "space_group": "Fmmm", "property": "orbital make-up of the electronic states", "method": {"name": "r²SCAN, with Löwdin's projections of the states", "program": "our DFT code", "known_error": "In our tests on 61 crystals, our DFT code and VASP agreed within 0.05 eV on a centre and 1 point on a share nine times in ten, but another choice of orbitals often changes a share by 10 to 60% of itself, and typically moves a centre by 0.1 eV, or by 0.3 for an early metal's d and 0.7 for a metal's p."}, "notes": ["Our DFT code projects the states on free atoms' orbitals, made orthogonal by Löwdin's method, and our own script averages over energy, so counts and shares are approximate.", "A shell's centre is the mean energy of the middle 80% of its filled states, over all its element's atoms, and its marks are the means around their 10% and 90% points. Its count includes its share of the bonds, so a formally empty shell has one too.", "Energies are from the Fermi level, and states are counted down to −12 eV, or −17 for Zr 4d. A shell may have gaps between its marks, so its centre is a mean and needn't be a level. Weight in a distant band can pull a mark far out, and the centre too.", "Densities of states are of both spins, and are converged to about 5%, except beside narrow peaks and in dips. Those at the Fermi level are averaged over about 0.1 eV, so beside a steep edge they take in its tail.", "The rest of the states lies in shells that aren't named, such as most elements' outer s, or in no orbital, as between the atoms. Most metals' empty p shells aren't projected on, so their neighbours' counts and shares take in part of that weight.", "These states are calculated without spin–orbit coupling, which would split Pt 5d."], "structure": {"cell": {"a": 5.61, "b": 7.936, "c": 11.296}, "sites": [["Zr", "4a", 0, 0, 0], ["Pd", "8i", 0, 0, 0.2522], ["Pt", "4b", 0, 0, 0.5], ["Pt", "16j", 0.25, 0.25, 0.1256]], "relaxed_in": "r²SCAN", "starting_structure": "a calculated one from the Alexandria database"}, "values": {"filled_shells": {"Zr 4d": {"electrons_per_atom": 2.8, "centre_eV": -3.52, "lower_mark_eV": -6.0, "upper_mark_eV": -0.8}, "Pd 4d": {"electrons_per_atom": 9.3, "centre_eV": -2.68, "lower_mark_eV": -5.2, "upper_mark_eV": -0.6}, "Pt 5d": {"electrons_per_atom": 9.0, "centre_eV": -3.31, "lower_mark_eV": -5.6, "upper_mark_eV": -0.8}}, "states_at_the_fermi_level_per_eV_per_atom": 0.84, "mean_states_per_eV_per_atom_in_ranges_from_the_fermi_level": {"−1.5 to 0 eV": 1.2, "−0.3 to 0 eV": 1.08, "0 to 0.3 eV": 0.6, "0 to 1.5 eV": 0.44}, "shares_at_the_fermi_level_percent": {"Pt 5d": 66, "Pd 4d": 19, "Zr 4d": 5, "the rest": 10}, "states_at_the_fermi_level_per_eV_per_atom_of_its_element": {"Zr 4d": 0.32, "Pd 4d": 0.63, "Pt 5d": 0.88}}, "ground_state": {"method": "r²SCAN", "program": "our DFT code", "energy_above_hull_meV_per_atom": 34, "magnetic_order": "none"}, "notes_on_the_results": {"notes": ["Within 1.5 eV of the Fermi level the density of states, per eV and atom and averaged over about 0.1 eV, is highest (1.45) at −0.55 eV. Within 1.5 eV of the Fermi level it is lowest (0.31) at +0.55 eV.", "The remaining notes are on the crystal's structure and ground state.", "The crystal lies 34 meV per atom above another structure of this formula, one built by analogy with a form of TaPd₂Pt₅, in space group I4/mmm."]}, "run_times": {"this_property": ["Our DFT code, r²SCAN single point with density of states (8 atoms, 9×9×9 k-mesh, 16×16×16 k-mesh for the density of states): 27 s on 16 vCPUs (AMD EPYC)."]}}